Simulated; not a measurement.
{"film": "amorphous In–Ga–Zn oxide (In:Ga:Zn = 4:1:1)", "defect": "one added F", "series": "Added F atoms in amorphous In–Ga–Zn oxide (In:Ga:Zn = 4:1:1), from site to site", "method": "Plane-wave PAW DFT in our DFT code, at the one k-point (¼, ¼, ¼) and at the film's own fixed lattice. r²SCAN found the structures, with the middle of a smooth cutoff at 330 eV in the searches and then at 540 eV. HSE06, DD-PBE0 and HISS are single points at those structures, at 510 eV. DD-PBE0 has 1/ε∞ = 0.257 of exact exchange, by the film's calculated ε∞, and HISS is a double range-separated hybrid. An even number of electrons was relaxed without spin, and then tested for a lower magnetic state in r²SCAN, but not in the hybrids. \"HSE06, relaxed\" is no single point, but has each structure converged again in HSE06. At each charge DFT relaxed starting structures about the site. Where a first round of those gave a form of the wanted sort, with an even number of electrons, a learned potential proposed more. The lowest form of that sort was taken, which needn't be the lowest in the cell. Where hops were searched, it then settled, step by step, into any lower minimum that it reaches with its charge kept, either over less than 0.2 eV or, if that minimum is no hop away, by a way no higher than its lowest hop. The film wasn't annealed about it. Only the ion F⁻ was searched, between the film's atoms or in the place of an O that it pushes out. The first starts lay within about 3.5 Å of the chosen O, and were followed wherever they relaxed to. A formation energy has the Fermi level at the same method's conduction edge, counts F from ½F₂ at rest, and has Kumagai and Oba's correction for a charge's images. The edges are from a 2×2×2 mesh through Γ. Electrons that spread over more than a quarter of the atoms are the band's, and give no value. Atoms' charges and spins, lengths and harmonic wavenumbers are r²SCAN's, the last with all but the defect's own atoms held. A free energy adds the ideal gases, those atoms' modes and an O₂'s spin states, less the chosen O's three modes for each O of the film that those atoms include or replace, and no other change in the film's vibrations or edges. To see whether the glass itself had relaxed, each of r²SCAN's forms was undone and relaxed, which can miss a gain. A form one hop away wasn't, and may include one. It's the end of a hop that was recorded, and others may end lower. In, Ga and Zn count as bonded to O, F or N within 2.65, 2.35 and 2.5 Å, and to Cl within 0.35 more. Two anions are bonded within 2.1 Å, or 2.3 with Cl. A metal's count of O leaves out an added O₂. Its bond to O is broken or made if it passes that length by 0.15 Å on both sides. Coordinates are in Å from the middle of the defect's anions, or from the O that has most of a lone hole, as are a form's distances to the chosen site and to other forms. The film's change leaves out any atom that is added or taken out, with its bonds.", "film's_making": "The film is modelled by 7 cubic, periodic and stoichiometric cells of 174 atoms, with no surface and no hydrogen of their own. A learned potential cooled each from a melt, at 10 K/ps from 1,900 to 700 K, at no pressure. 1 more of this film's cells was dropped for beginning to crystallise. r²SCAN relaxed the cells to zero pressure, though a cube keeps a shear stress of about 1 GPa, and aged them: it put a vacancy (neutral, and +2) or a proton at each O, or a hydride beside each metal atom, relaxed, undid that and relaxed again, and kept any form that was over 0.04 eV lower with no O–O or metal–metal bond. A wider search can still find lower ones. A sputtered or ALD film isn't made so, and its structure may differ.", "known_errors": "At 30 sites of ten such defects in three compositions, r²SCAN's search was repeated with up to twice the starts and other random shakes. Of their 55 forms, 51 kept their energy within 0.05 eV. The other four differed by 0.3 to 0.5 eV (20 to 35% of r²SCAN's mean gap), two each way, so a search can miss a lower form. In cells four times as large, relaxed again in r²SCAN at the lower cutoff and with no new search, 55 formation energies moved by 0.13 eV, and 39 levels by 0.12 (root mean squares; both about 9% of that gap). Those of charged added O, of two holes and of two trapped electrons moved by up to 0.5. At the same structures, 16 r²SCAN levels differed in VASP by 0.04 eV, and 47 formation energies by 0.08 (root mean squares; 3 and 6% of that gap).", "lab_check": "No energy or level of this defect in an amorphous film was compared with a measurement, so those and their trends with composition are unchecked. In crystals, the enthalpies of making ZnF₂ and GaF₃ from their metals' oxides and F₂, with O₂ given off, were compared with measured ones, at 298 K and with r²SCAN's harmonic modes. HSE06's were 2.5% off (0.05 eV for each F; a root mean square), within our bar of 0.2 eV, r²SCAN's and DD-PBE0's 3%, and HISS's 6%. HSE06's gap of amorphous InGaZnO₄ is 21% under measured ones, and DD-PBE0's and HISS's are 8 to 9% over.", "cell": {"atoms": "In48 Ga12 Zn12 O102", "side_Å": 13.23, "film's_density_g/cm³": 6.37}, "site": "cell 2, site 171, an O that was chosen at random, apart from its cell's others", "cell's_gap_eV": {"r²SCAN": 1.15, "HSE06": 2.21, "DD-PBE0": 2.96, "HISS": 3.09, "HSE06, relaxed": 2.27}, "calculated_static_permittivity_in_the_correction": 14.0, "charges": [{"charge": "−1", "starting_structures": "45", "it_is": "a fluoride ion", "its_anions": [{"atom": "F", "its_metals_(and_how_many_O_each_has)": "In at 2.20 Å (5 O), In at 2.26 Å (5 O)", "Bader_charge_e": -0.81}], "from_the_chosen_site_Å": 5.17, "film's_change": {"furthest_move": "O by 0.95 Å", "move_over_0.5_Å": "3 O and 2 In", "bonds_broken": "4 In–O, 1 Ga–O and 1 Zn–O", "bonds_made": "4 In–O"}, "atoms_within_3.5_Å_xyz": "F 0.00 0.00 0.00; In 1.81 0.00 1.24; In 0.08 -1.20 -1.91; O -1.37 -2.10 -0.49; O 0.41 2.54 -0.49; Zn -0.80 0.44 2.56; O 1.66 0.16 -2.15; In -1.28 1.92 -1.48; O 0.49 -1.21 2.44; O 0.87 1.43 2.43; O -1.13 0.35 -2.78; In -0.90 -2.46 1.61; O 2.66 -1.61 0.02; In -3.05 -0.74 -0.04; O -2.35 -0.80 1.95; O -2.91 1.27 -0.42; O 3.22 1.14 0.09; In 2.17 2.23 -1.48", "its_own_atoms'_wavenumbers_cm⁻¹": [336, 258, 221], "formation_energy_eV": {"r²SCAN": -2.98, "HSE06": -2.85, "DD-PBE0": -3.21, "HISS": -3.52, "HSE06, relaxed": -2.87}, "of_which_the_images'_correction_in_r²SCAN_eV": 0.05, "to_add_for_a_free_energy_eV": {"against": "1 bar of F₂", "100 °C": 0.32}}], "notes": ["At charge −1, this is the form into which it settled while its hops were searched, 0.19 eV under the first search's lowest in r²SCAN.", "At charge −1, the film doesn't go back once the defect is undone, but in r²SCAN stays 0.10 eV over where it began."], "note_on_the_runs": "A run of rough relaxations has up to four, with the time of all and the steps of the longest.", "run_times": ["rough r²SCAN relaxations of a search, in our DFT code, 15 runs (174 to 175 atoms): 188 to 1,034 s each on 4 vCPUs (AMD EPYC, AMD EPYC 9755, Intel Xeon).", "relaxations with a learned potential, and not DFT (175 atoms): 7 s on one shared H100.", "r²SCAN relaxation and single point, in our DFT code, 5 runs (174 to 175 atoms): 192 to 452 s each on 8 vCPUs (AMD EPYC, Intel Xeon).", "single points in HSE06, DD-PBE0, HISS, with the search for lower states, in our DFT code, 2 runs (175 atoms): 41 to 63 s each on one H100.", "HSE06 relaxation and single point, in our DFT code, 2 runs (175 atoms): 23 to 29 s each on one H100.", "r²SCAN force constants by finite differences, in our DFT code, 3 runs (174 to 175 atoms): 244 to 414 s each on 8 vCPUs (AMD EPYC, AMD EPYC 9755, Intel Xeon).", "the molecule F₂ in each method, with its modes, in our DFT code (2 atoms): 210 s on 8 vCPUs (Intel Xeon).", "rough r²SCAN relaxations of a search, in our DFT code (174 atoms): 57 s on 8 vCPUs (AMD EPYC).", "single points in HSE06, DD-PBE0, HISS, with the search for lower states, in our DFT code (174 atoms): 53 s on one H200.", "HSE06 relaxation and single point, in our DFT code (174 atoms): 22 s on one H200.", "single points in r²SCAN, HSE06, DD-PBE0, HISS, with the search for lower states, in our DFT code (174 atoms): 131 s on one H200.", "single points in HSE06, with the search for lower states, in our DFT code (174 atoms): 41 s on one H200."]}